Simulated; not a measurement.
{"material": "amorphous SiO₂/largely crystalline HfO₂ with an oxide layer of 75% Ta and 25% Gd", "family": "dipole layers between amorphous silica and largely crystalline hafnia", "design": {"dopant": "Gd", "codopant": "Ta", "share": 75}, "added_cations_1e14_per_cm2": {"Gd": 1.81, "Ta": 5.44}, "method": "Learned potentials made this structure. NEP89 quenched the two films, and PET-MAD relaxed them, and then, with every mass set to 25 u, melted the middle of the stack at 5000 K, held it at 3200 K for 4.5 ps, cooled it to 1400 K in 9 ps and then to 100 K, and relaxed it. r²SCAN in VASP at 420 eV (PAW, Γ point, dipole correction) then relaxed it for up to 12 steps, towards 0.12 eV/Å. Atoms tagged 0 stayed where the potentials put them, and those tagged 2 moved as one body. A threshold shift is the vacuum step of a blank, which is the same stack with a layer of HfO₂, less this stack's. The learned potential is poor for open 4f shells, so it melted Y in place of Gd, and only the DFT relaxation tells the two apart. There Gd is trivalent, with its 4f electrons held in the core, so their levels are left out of the gap. Our DFT code has no PAW file of Eu, Gd or Yb with 4f in the core, so VASP calculated these cells. The undoped ones are our DFT code's.", "check_against_measurements": "This method missed its check: for six elements, differences between mean shifts were 0.32 V off, where 0.25 was allowed and predicting no change gives 0.44. That supports a large change's direction, and not its size. The other quantities are unchecked. Measured with Gd alone, in other stacks: about −0.35 V from a cap of unknown dose, though +0.11 V without the gate's silicon overlayer (Caraveo-Frescas et al., Applied Physics Letters, 2012).", "limits": "There is no silicon channel, gate metal or fixed charge, and the layer was put at the interface by hand. The potentials have no explicit long-range electrostatics. PET-MAD's energies favour large dipoles more than r²SCAN's do, so it probably exaggerates differences between layers. The slab's free faces can set its gap. The melt's height is fixed by an assumed volume for each oxide, which the added thickness mostly repeats.", "note": "This is one small glass. Its step scatters from glass to glass by 0.6 to 1.2 V, depending on the layer, so only the mean of many is a prediction. A state's shares are of its weight inside VASP's PAW spheres, and another division would give other shares.", "zero_of_the_shifts": "The blank only adds HfO₂ to HfO₂, which should shift nothing, yet its vacuum step lies 0.26 ± 0.05 V from that of the stack with no layer, for an unknown cause. So the zero of these shifts is unsure by about that much, and those from the blank were mostly more negative than the measured ones. This layer's mean shift is negative from the blank and positive from the stack with no layer, so the calculation doesn't show which way it moves a threshold.", "threshold_shift_of_all_cells_V": {"mean": -0.2, "standard_error": 0.069, "cells": 125, "mean_from_the_stack_with_no_layer": 0.067}, "r2SCAN": {"vacuum_step_hafnia_less_silica_eV": -0.686, "slab_gap_eV": 3.327, "highest_filled_state_shares": {"Si": 0.0, "O": 0.94, "Hf": 0.06, "Gd": 0.0, "Ta": 0.0}, "lowest_empty_state_shares": {"Si": 0.0, "O": 0.17, "Hf": 0.07, "Gd": 0.04, "Ta": 0.71}, "threshold_shift_V": -0.793, "largest_force_left_eV_per_angstrom": 0.091, "dopants": {"Gd": {"effective_coordination_number": 4.24, "oxygen_bond_angstrom": 2.221, "share_of_its_oxygens_on_Si": 0.44, "share_of_its_oxygens_on_Hf": 0.33}, "Ta": {"effective_coordination_number": 4.85, "oxygen_bond_angstrom": 1.931, "share_of_its_oxygens_on_Si": 0.21, "share_of_its_oxygens_on_Hf": 0.58}}, "Si_O_Si_bridges": 42, "oxygens_on_one_Si": 12, "O_O_bonds": 0}, "structure_from_the_learned_potentials": {"cell_angstrom": [10.5, 10.5, 30.0], "elements": "Si O Si O O O O O O Si O O Si O O O Si O O O Si O O O Si O O O O O Si O Si Si Si Si Si Si O O O O O Si Si O O O Si O O Si O Si Si O O Si O Si O O O O Si O O O O O Si O O Hf O O O O O O O O Hf Hf O Hf O O Hf O O O O O O O O O Hf Hf Hf Hf Hf Hf Hf O Hf O O O O O Hf Hf Hf Hf O O O Hf O O O Hf O O O Hf O O O O O Hf Hf O O O O Hf O Hf O O O O O Gd O O Ta O O Ta O Gd O Ta Ta O O Ta O O O Ta O O O O", "tags": "00101001100001000111111100000101000011100011011011010110011001000110111021122122111211212121211222121211122111121121221122221122221212211212122111111111111111111111111111", "positions_angstrom": [[4.132, 8.754, 6.131], [2.688, 8.373, 5.43], [0.284, 9.002, 12.706], [7.721, 10.191, 6.492], [9.838, 8.765, 11.386], [3.812, 10.216, 6.739], [1.936, 1.716, 6.25], [4.051, 2.942, 10.378], [4.061, 0.418, 10.948], [5.612, 3.394, 6.843], [0.353, 2.418, 8.34], [10.269, 0.332, 6.846], [8.254, 7.881, 8.667], [9.278, 2.905, 10.513], [8.756, 3.938, 8.102], [3.432, 5.638, 8.55], [9.342, 2.672, 8.933], [1.77, 1.701, 10.854], [1.347, 7.764, 12.614], [6.673, 3.09, 10.89], [4.146, 0.342, 12.592], [5.214, 5.234, 10.556], [8.382, 4.22, 12.618], [1.266, 6.541, 10.128], [0.407, 1.832, 6.801], [3.043, 1.366, 8.519], [9.001, 9.326, 8.65], [4.945, 4.82, 6.42], [0.233, 7.231, 5.751], [8.404, 6.872, 12.602], [9.237, 6.753, 6.189], [3.668, 7.432, 10.249], [8.638, 3.799, 6.475], [2.546, 6.866, 9.174], [3.883, 5.871, 6.995], [1.753, 7.31, 6.277], [1.443, 6.373, 11.741], [8.103, 2.969, 11.624], [5.64, 0.864, 13.171], [9.83, 2.774, 5.974], [2.514, 5.866, 6.099], [5.71, 3.415, 8.447], [1.708, 1.934, 17.936], [1.54, 1.461, 12.458], [7.04, 8.724, 6.273], [7.85, 0.879, 15.317], [0.912, 10.464, 12.651], [8.46, 1.379, 8.455], [5.418, 3.716, 10.034], [0.754, 2.573, 13.285], [4.424, 7.41, 7.019], [8.356, 8.162, 11.551], [5.634, 8.903, 5.469], [4.291, 6.339, 11.355], [9.301, 5.483, 12.966], [9.16, 6.843, 7.812], [8.917, 5.226, 5.762], [3.224, 1.581, 10.121], [7.866, 7.499, 10.175], [3.354, 1.25, 6.951], [6.888, 8.104, 7.795], [0.195, 5.434, 12.186], [7.098, 3.296, 6.178], [4.581, 2.198, 6.439], [8.854, 0.055, 7.605], [0.409, 10.046, 17.788], [3.044, 1.413, 13.131], [1.863, 7.658, 7.896], [5.093, 6.921, 12.586], [3.97, 9.423, 13.237], [0.288, 1.172, 17.654], [8.114, 7.74, 5.527], [9.12, 1.481, 24.516], [6.204, 1.934, 19.522], [8.237, 4.976, 20.896], [6.312, 1.479, 24.566], [9.121, 4.984, 24.514], [7.929, 9.781, 18.612], [1.382, 3.23, 22.755], [3.877, 8.48, 24.517], [2.658, 4.95, 20.903], [2.665, 7.367, 18.495], [8.389, 7.597, 14.719], [10.416, 10.228, 24.143], [9.174, 4.334, 16.801], [3.416, 6.666, 20.281], [3.872, 1.486, 24.512], [3.2, 4.889, 18.34], [7.749, 1.481, 23.043], [10.362, 1.245, 20.822], [3.913, 6.729, 22.558], [6.91, 9.098, 14.829], [9.127, 8.482, 24.517], [7.734, 1.456, 20.824], [1.253, 4.983, 16.326], [3.869, 4.984, 24.518], [6.31, 4.979, 24.568], [3.906, 3.237, 22.557], [8.29, 2.536, 16.83], [5.166, 6.73, 24.143], [6.695, 5.086, 19.544], [2.5, 4.982, 23.041], [9.423, 2.913, 20.361], [6.528, 8.463, 19.35], [9.294, 6.962, 20.431], [6.632, 3.231, 22.754], [10.418, 6.73, 24.139], [3.365, 2.592, 15.876], [9.467, 1.621, 18.506], [6.15, 5.307, 17.59], [6.764, 1.444, 17.657], [9.158, 3.229, 22.56], [2.56, 3.281, 19.658], [6.828, 10.084, 16.783], [7.748, 4.981, 23.043], [3.591, 10.353, 20.393], [9.16, 10.229, 22.559], [1.062, 4.981, 24.565], [5.004, 0.216, 16.231], [9.239, 10.22, 20.322], [1.061, 1.48, 24.57], [6.318, 8.482, 24.569], [6.635, 10.23, 22.751], [5.161, 3.231, 24.141], [2.881, 8.52, 20.899], [7.743, 3.377, 18.883], [6.636, 6.732, 22.757], [5.168, 10.229, 24.141], [1.385, 10.231, 22.755], [3.911, 10.227, 22.56], [7.783, 6.855, 19.12], [9.161, 6.732, 22.557], [8.826, 7.369, 16.599], [2.504, 8.482, 23.043], [2.498, 1.481, 23.044], [5.522, 10.329, 19.979], [10.376, 8.597, 20.28], [1.388, 6.732, 22.749], [6.645, 6.407, 14.922], [10.412, 3.229, 24.143], [5.919, 8.489, 17.489], [7.753, 8.481, 23.044], [1.068, 8.479, 24.566], [2.712, 1.57, 20.853], [7.897, 8.559, 20.967], [9.497, 5.82, 14.534], [0.645, 3.627, 19.766], [4.803, 7.953, 14.427], [3.305, 7.862, 16.12], [10.25, 1.787, 16.212], [5.908, 4.988, 15.853], [0.979, 7.357, 16.694], [2.297, 10.426, 16.048], [7.33, 0.286, 13.556], [2.884, 5.673, 11.988], [1.338, 3.004, 15.265], [9.779, 8.875, 13.997], [3.58, 1.145, 16.974], [1.994, 8.981, 17.228], [5.416, 3.676, 20.094], [3.106, 9.966, 18.438], [10.041, 5.975, 17.032], [5.342, 6.75, 19.959], [7.467, 9.312, 12.269], [6.827, 3.415, 15.602], [2.726, 6.082, 16.945], [4.191, 1.887, 18.674], [10.282, 6.069, 18.839], [8.196, 1.609, 12.534], [4.05, 5.42, 15.633]]}, "structure_after_r2SCAN": {"cell_angstrom": [10.5, 10.5, 30.0], "elements": "Si O Si O O O O O O Si O O Si O O O Si O O O Si O O O Si O O O O O Si O Si Si Si Si Si Si O O O O O Si Si O O O Si O O Si O Si Si O O Si O Si O O O O Si O O O O O Si O O Hf O O O O O O O O Hf Hf O Hf O O Hf O O O O O O O O O Hf Hf Hf Hf Hf Hf Hf O Hf O O O O O Hf Hf Hf Hf O O O Hf O O O Hf O O O Hf O O O O O Hf Hf O O O O Hf O Hf O O O O O Gd O O Ta O O Ta O Gd O Ta Ta O O Ta O O O Ta O O O O", "tags": "00101001100001000111111100000101000011100011011011010110011001000110111021122122111211212121211222121211122111121121221122221122221212211212122111111111111111111111111111", "positions_angstrom": [[4.132, 8.754, 6.131], [2.688, 8.373, 5.43], [0.232, 8.85, 12.684], [7.721, 10.191, 6.492], [9.82, 8.57, 11.346], [3.812, 10.216, 6.739], [1.936, 1.716, 6.25], [4.047, 2.902, 10.393], [4.018, 0.371, 10.942], [5.612, 3.394, 6.843], [0.353, 2.418, 8.34], [10.269, 0.332, 6.846], [8.254, 7.881, 8.667], [9.273, 2.856, 10.514], [8.756, 3.938, 8.102], [3.432, 5.638, 8.55], [9.342, 2.672, 8.933], [1.734, 1.624, 10.8], [1.318, 7.633, 12.628], [6.665, 3.036, 10.87], [4.054, 0.232, 12.583], [5.217, 5.2, 10.545], [8.383, 4.056, 12.647], [1.269, 6.494, 10.114], [0.407, 1.832, 6.801], [3.043, 1.366, 8.519], [9.001, 9.326, 8.65], [4.945, 4.82, 6.42], [0.233, 7.231, 5.751], [8.393, 6.684, 12.544], [9.237, 6.753, 6.189], [3.666, 7.417, 10.252], [8.638, 3.799, 6.475], [2.546, 6.866, 9.174], [3.883, 5.871, 6.995], [1.753, 7.31, 6.277], [1.439, 6.271, 11.722], [8.083, 2.852, 11.611], [5.556, 0.722, 13.154], [9.83, 2.774, 5.974], [2.514, 5.866, 6.099], [5.71, 3.415, 8.447], [1.573, 1.606, 17.72], [1.433, 1.326, 12.373], [7.04, 8.724, 6.273], [7.768, 0.624, 15.252], [0.84, 10.319, 12.555], [8.46, 1.379, 8.455], [5.411, 3.682, 10.034], [0.607, 2.414, 13.183], [4.424, 7.41, 7.019], [8.332, 7.993, 11.524], [5.634, 8.903, 5.469], [4.298, 6.308, 11.343], [9.318, 5.318, 12.94], [9.16, 6.843, 7.812], [8.917, 5.226, 5.762], [3.211, 1.548, 10.118], [7.829, 7.4, 10.128], [3.354, 1.25, 6.951], [6.888, 8.104, 7.795], [0.206, 5.297, 12.149], [7.098, 3.296, 6.178], [4.581, 2.198, 6.439], [8.854, 0.055, 7.605], [0.216, 9.756, 17.535], [2.92, 1.298, 13.114], [1.863, 7.658, 7.896], [5.104, 6.888, 12.568], [3.843, 9.303, 13.189], [0.116, 0.888, 17.454], [8.114, 7.74, 5.527], [8.908, 1.102, 24.313], [6.027, 1.58, 19.358], [8.018, 4.623, 20.708], [6.099, 1.099, 24.363], [8.909, 4.604, 24.311], [7.749, 9.439, 18.476], [1.169, 2.85, 22.552], [3.664, 8.1, 24.314], [2.466, 4.593, 20.712], [2.5, 7.006, 18.337], [8.281, 7.392, 14.641], [10.203, 9.848, 23.94], [8.875, 4.094, 16.64], [3.227, 6.317, 20.121], [3.659, 1.106, 24.309], [2.993, 4.487, 18.154], [7.536, 1.101, 22.84], [10.148, 0.855, 20.614], [3.7, 6.35, 22.354], [6.866, 8.891, 14.714], [8.915, 8.102, 24.314], [7.542, 1.085, 20.639], [1.054, 4.628, 16.206], [3.656, 4.604, 24.315], [6.098, 4.6, 24.364], [3.694, 2.857, 22.354], [8.11, 2.267, 16.681], [4.953, 6.351, 23.94], [6.498, 4.722, 19.336], [2.288, 4.602, 22.838], [9.24, 2.532, 20.179], [6.328, 8.073, 19.154], [9.077, 6.575, 20.239], [6.419, 2.851, 22.55], [10.206, 6.351, 23.936], [3.427, 2.24, 15.816], [9.294, 1.338, 18.303], [5.933, 4.93, 17.402], [6.568, 1.128, 17.491], [8.945, 2.85, 22.356], [2.386, 2.92, 19.511], [6.743, 9.775, 16.673], [7.536, 4.601, 22.84], [3.418, 9.992, 20.228], [8.948, 9.849, 22.356], [0.849, 4.601, 24.361], [4.882, -0.243, 16.07], [9.022, 9.825, 20.179], [0.849, 1.1, 24.367], [6.105, 8.102, 24.366], [6.422, 9.85, 22.548], [4.948, 2.851, 23.938], [2.692, 8.158, 20.715], [7.551, 3.027, 18.719], [6.424, 6.352, 22.553], [4.956, 9.849, 23.938], [1.172, 9.851, 22.552], [3.699, 9.848, 22.357], [7.582, 6.478, 18.917], [8.949, 6.352, 22.354], [8.698, 7.175, 16.504], [2.291, 8.102, 22.84], [2.285, 1.101, 22.841], [5.337, 9.915, 19.802], [10.146, 8.215, 20.075], [1.175, 6.353, 22.546], [6.585, 6.16, 14.836], [10.199, 2.85, 23.94], [5.809, 8.139, 17.27], [7.54, 8.101, 22.841], [0.855, 8.099, 24.363], [2.491, 1.184, 20.674], [7.674, 8.161, 20.774], [9.492, 5.676, 14.503], [0.472, 3.228, 19.617], [4.712, 7.87, 14.468], [3.108, 7.558, 15.986], [10.1, 1.574, 16.04], [5.755, 4.69, 15.635], [0.821, 7.01, 16.544], [2.181, 10.114, 15.879], [7.262, 0.116, 13.472], [2.898, 5.606, 11.952], [1.36, 2.653, 15.179], [9.695, 8.709, 13.944], [3.494, 0.739, 16.854], [1.803, 8.648, 17.066], [5.228, 3.319, 19.902], [2.908, 9.605, 18.292], [9.843, 5.68, 16.855], [5.141, 6.4, 19.747], [7.43, 9.153, 12.198], [6.655, 3.1, 15.396], [2.548, 5.727, 16.791], [4.033, 1.444, 18.601], [10.093, 5.703, 18.678], [8.124, 1.452, 12.452], [3.872, 5.11, 15.459]]}, "run_times": ["melt and quench of 2 cells with the learned potential PET-MAD, 64 runs (170 atoms): 2,797 to 6,468 s each on 4 vCPUs (AMD EPYC, Intel Xeon).", "r²SCAN relaxation in VASP, 127 runs (170 atoms): 1,144 to 11,300 s each on 16 vCPUs (AMD EPYC, Intel Xeon).", "HSE06 single point in VASP, 4 runs (170 atoms): 1,618 to 2,633 s each on 16 vCPUs (AMD EPYC)."]}